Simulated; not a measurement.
{"formula": "Y3Mg2RhIr2Zn", "space_group": "Amm2", "property": "optical response and colour of a metal", "method": {"name": "r²SCAN", "program": "dft", "known_error": "In our tests on 21 metals, its reflectance near 633 nm missed the measured one by 4 percentage points in the median, but by 19 to 28 in copper, TiN and AuAl₂, and in an earlier test by 38 in VN."}, "notes": ["The spectrum is that of independent particles, without local fields or spin–orbit coupling. The free electrons' damping isn't calculated, but taken as 0.1 eV. The transitions between bands are smeared by 0.1 eV, and their lifetimes, which would smooth peaks and dips, are left out.", "A reflectance is a flat surface's at normal incidence, and the colour is that of its mirror reflection in daylight. They and ε are means over polarisations. The film is free-standing and has that mean ε, and the sunlight is AM1.5G. The sphere is far smaller than the wavelength, and a value for a range is a mean over photon energy. The dip is the lowest clear local minimum from 390 to 750 nm, and its place is only rough.", "The lowest plasmon is taken as the first energy at which ε₁ rises through zero with an ε₂ under 2, or under 5 if that zero is sharp. The strongest peak of energy loss can lie far higher. Over 8 eV ε₁ often grazes zero, so the plasmon can be many eV wide, and another zero could have counted. Its energy hasn't been tested against measurement."], "structure": {"cell": {"a": 3.996, "b": 12.455, "c": 7.188}, "sites": [["Y", "2a", 0, 0, 0], ["Y", "4d", 0, 0.2016, 0.3666], ["Mg", "4e", 0.5, 0.1204, 0.6965], ["Rh", "2a", 0, 0, 0.5623], ["Ir", "4e", 0.5, 0.1667, 0.0743], ["Zn", "2b", 0.5, 0, 0.3293]], "relaxed_in": "r²SCAN", "starting_structure": "a calculated one from the Open Quantum Materials Database"}, "values": {"unscreened_plasma_energy_of_free_electrons_eV": 3.5, "least_unscreened_plasma_energy_over_polarisations_eV": 3.18, "polarisation_of_plasmon_and_onset": "along a", "lowest_plasmon_eV": 13.62, "interband_onset_eV": null, "reflectance_percent": {"450 nm": 58, "550 nm": 55, "633 nm": 56, "650 nm": 57}, "permittivity_at_633_nm": {"ε1": -2.6, "ε2": 20}, "dip_in_reflectance": {"wavelength_nm": 400, "reflectance_percent": 54}, "interband_ε2": {"0.5 eV": 42, "0.75 eV": 40, "1 eV": 37, "1.25 eV": 40, "1.5 eV": 32, "2 eV": 19, "3 eV": 14, "5 eV": 6.7}, "plasmonic_quality_−ε1/ε2_at_633_nm": 0.13, "colour_CIELAB": {"L*": 79, "a*": 1, "b*": -2, "C*": 2}, "sunlight_absorbed_by_an_opaque_piece_percent": 40, "daylight_through_a_10_nm_film_percent": 22, "width_of_hyperbolic_range_eV": 0.0, "absorption_of_a_small_sphere_in_water_um2_per_um3": {"400 to 700 nm": 15, "700 to 1350 nm": 4.3}, "mean_interband_ε2_from_800_to_2500_nm": 38}, "ground_state": {"method": "r²SCAN", "program": "dft", "energy_above_hull_meV_per_atom": 13, "magnetic_order": "none"}, "notes_on_the_results": {"notes": ["The free electrons' plasma energy is 3.50 eV (3.8 along a, 3.5 along b and 3.2 along c). The plasmon is given for light polarised along a, where the crystal conducts best. That polarisation's ε₁ first rises through zero at 0.99 eV, but with an ε₂ of 26 that is too damped to count as a plasmon. The lowest zero that is sharp, or has little loss, is the plasmon at 13.62 eV.", "For light polarised along a, the ε₂ of the transitions between bands is already over 1 at 0.3 eV, the lowest energy that is looked at, so no onset is given. A clear window, in which it stays under 1 just above the plasmon, is looked for only where the plasmon lies under 5 eV.", "At 633 nm, depending on the polarisation, it reflects 57% along a, 52% along b and 59% along c, a contrast of 8 points by the unrounded values.", "The absorption of a small sphere of it in water has no strong, clear peak between 0.5 and 5 eV, but rises to 80 μm² per μm³ by 5 eV. The sphere's plasmon needs ε₁ near −3.5 and a small ε₂.", "From 0.51 eV to 0.99 eV, ε₁ is negative for one polarisation and positive for another, and that is the widest of several such stretches. But to count as hyperbolic it has to be larger in size than ε₂ in both, and no such range is 0.05 eV wide. Within that stretch it comes nearest at 0.84 eV, where ε is −10 + 34i along a, 4.8 + 42i along b and 19 + 49i along c."]}, "run_times": {"this_property": ["r²SCAN single point with independent-particle optics (9 atoms, 360 k-points, 180-point k-mesh for the optics, 142 bands, k·p interpolation between the k-points): 99 s on 4 vCPUs (AMD EPYC)."]}}